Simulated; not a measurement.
{"fragment": "CH3CH2OH", "formula": "C2H6O", "covered_by": "acac*, 4 in the cell, or 2.3 a nm²", "abbreviations": {"acac": "acetylacetonate, C5H7O2"}, "face": "Mo(110)", "about": "Part of a network of reactions for the thermal atomic layer deposition of Mo on itself. The slab was cut from the crystal at rev-vdW-DF2's lattice (a = 3.149 Å), and is 6.7 Å thick, with its lowest 50% of atoms held. In rev-vdW-DF2's tests of this slab with Cl, CO and an adatom, a finer k-mesh than the energies' moved an energy of adsorption by up to 0.03 eV (1.5%), a wider cell (where the site was the same) by 0.02 eV (0.8%), and more held layers by 0.02 eV (0.9%), where the percentages are of those energies' mean size. ", "method": "Plane-wave PAW DFT in our DFT code. rev-vdW-DF2 made the structures and vibrations, from starts that learned potentials proposed, and r²SCAN+rVV10, optB88-vdW and RPBE are single points on those structures. optB88-vdW is close kin to rev-vdW-DF2, so their agreement shows little. RPBE has no dispersion, so it binds large fragments too weakly, to the slab and to each other. A star marks what is adsorbed. Energies are electronic, with no zero-point energy unless they say so. PET-MAD ran with D3 dispersion. The slab is Mo100, with its lowest 50 atoms held, in a cell of 1.75 nm² by 25 Å, with a dipole correction. Its k-mesh is 2×2 shifted for structures and 3×3 for energies, which are extrapolated from a Gaussian smearing of 0.2 eV. Each energy had a search for lower electronic states. rev-vdW-DF2's also tested for a magnet, and the other methods have spin only where it found one. In a bond or a structure the slab's atoms are marked (s) and the layer's (l), and z is from the slab's highest atom under the layer alone. Atoms count as bonded within 1.22 times the sum of their covalent radii plus 0.1 Å, and hollows of different stacking aren't told apart. Wavenumbers are with the slab held still, so by the reduced mass the stretch of a bond to one of its atoms is too low, by up to about half where that atom is much the lighter. The layer is held still too, so the stretch of a heavy atom's bond to one of its light atoms can be several times too low. The layer's copies are spectators, and whatever the equation names is added to them. Every structure has that same count, which stay whole on the slab but are arranged anew, and its energy is taken against the layer alone, as its own search arranged it, which needn't be the lowest way. What is added can squeeze the spectators into the rest of a small cell, which can cost more than on a wide face at this coverage. Only a metal atom that is added, bare or in a complex, may bond to spectators, and not if one of its ligands is their like. Any other bond to one counts as another species, and so as another step. Whether such a layer would form, or last at a process's temperature, isn't tested here.", "the_layer_alone_in_rev-vdW-DF2": {"copies_by_their_bonds": {"C to 1 Mo (×2); C to 2 Mo; O to 2 Mo (×2)": 3, "C to 2 Mo (×3); O to 2 Mo; O to 3 Mo": 1}}, "known_errors": ["Against 9 binding energies of H, O and small molecules on Ru, Rh and Ir, derived from measurements, the mean absolute error was 0.33 eV (29% of the mean size) in rev-vdW-DF2, 0.49 (43%) in r²SCAN+rVV10, 0.33 (29%) in optB88-vdW and 0.29 (25%) in RPBE. In rev-vdW-DF2, all of them were too strong. RPBE's error is mostly that of NH₃ and two alkanes, which it binds too weakly or not at all. In rev-vdW-DF2, 7 differences between them of over 0.2 eV (0.61 on average) were 25% off, and 100% had the right sign. So rev-vdW-DF2 missed our pass mark (0.2 eV and 25%, with differences under 50% off and 85% right in sign). Trends between faces are barely tested. No measured case had a halogen, a precursor or a large ligand, or was on Mo or a compound.", "That check is of clean faces. Among spectators only two values were checked, water's binding among O on Ru and CO's barrier to burning among O on Rh (with 0.44 of a layer, against the measured 0.5), and the mean absolute error was 0.18 eV (20% of the mean size) in rev-vdW-DF2, 0.33 (37%) in r²SCAN+rVV10, 0.18 (21%) in optB88-vdW and 0.27 (30%) in RPBE. These are too few for a pass.", "A lower arrangement may exist. A fragment that is no step's reactant has seldom had such a start.", "Of 161 random states and tops on covered faces, a search twice as long from another seed found one lower by over 0.1 eV for 29 (18%), by 1.12 eV at most, and only a higher one for 25. It found one for 1 of the 2 that had none.", "In 14 random cases with no spin in the narrower cells, VASP's r²SCAN+rVV10 gave the saddles' heights over their two ends within 0.008 eV of this program's on average (1.0% of their mean size), and 0.04 eV at worst."], "search": "The learned potential PET-MAD relaxed 73 starts, and then 32 changes to the lowest. Another learned potential relaxed the lowest again. DFT relaxed 5 of the proposed structures. The given state is from one that was taken from the path of a step.", "reaction": "CH3CH2OH(g) → CH3CH2OH*", "its_energy_eV": {"covered": {"rev-vdW-DF2": -0.92, "r²SCAN+rVV10": -1.15, "optB88-vdW": -0.91, "RPBE": 0.18, "range": "1.33 eV, 168% of their mean size (0.24 eV without RPBE)", "signs": "differ, but only by RPBE's"}, "clean": {"rev-vdW-DF2": -0.92, "r²SCAN+rVV10": -1.08, "optB88-vdW": -0.96, "RPBE": -0.14}}, "rise_from_the_clean_face_eV": {"rev-vdW-DF2": 0.0, "r²SCAN+rVV10": -0.08, "optB88-vdW": 0.05, "RPBE": 0.32, "range": "0.40 eV, 356% of their mean size (0.13 eV without RPBE)", "signs": "differ"}, "in_rev-vdW-DF2": {"bonded": "O to 1 Mo", "bonded_on_the_clean_face": "O to 2 Mo", "bonds_to_the_slab_Å": {"O8–Mo(s)": [2.29]}, "own_bonds_Å": {"C1–H2": 1.1, "C1–H3": 1.1, "C1–H4": 1.1, "C1–C5": 1.51, "C5–H6": 1.1, "C5–H7": 1.1, "C5–O8": 1.46, "O8–H9": 1.0}, "bader_charge_e": -0.0, "bader_charges_e": {"C1": 0.01, "H2": 0.01, "H3": -0.01, "H4": 0.04, "C5": 0.44, "H6": 0.0, "H7": 0.03, "O8": -1.13, "H9": 0.6}, "work_function_eV": {"the_layer_alone": 3.74, "with_it": 3.44}, "wavenumbers_cm-1": "35 78 115 141 190 207 279 459 748 786 846 1007 1067 1138 1251 1313 1363 1392 1435 1447 1467 2924 2935 2960 3004 3010 3105", "to_the_nearest_spectators_Å": ["H9–O(l) 1.71", "H6–H(l) 2.14", "H7–O(l) 2.52"], "structure_Å": "C1 0.00 0.00 4.10; H2 -0.76 0.41 4.78; H3 0.78 -0.49 4.71; H4 0.45 0.84 3.55; C5 -0.65 -0.98 3.14; H6 -1.12 -1.82 3.68; H7 -1.42 -0.49 2.54; O8 0.34 -1.56 2.24; H9 1.19 -1.02 2.29; Mo(s) 0.06 -1.83 -0.02; O(l) 2.62 -0.40 1.60; H(l) -0.25 -3.71 3.16; O(l) -2.06 1.64 1.34"}, "notes": ["Some of the clean face's values are from a cell of another width."], "run_times": ["a search for a fragment's layers with the learned potential PET-MAD (212 atoms): 4,289 s on 16 vCPUs (AMD EPYC).", "anneals by molecular dynamics, and relaxations with a learned potential, and not DFT (156 atoms): 136 s on one shared H100.", "relaxations with a learned potential, and not DFT, 2 runs (156 to 165 atoms): 2 to 3 s each on one shared H100.", "rev-vdW-DF2 relaxation of a slab in our DFT code, 9 runs (156 to 165 atoms): 287 to 887 s each on 16 vCPUs (AMD EPYC, Intel Xeon).", "a run of our DFT code that needed more memory, 3 runs (156 to 165 atoms): 304 to 996 s each on 16 vCPUs (AMD EPYC, Intel Xeon).", "rev-vdW-DF2 single point on a slab in our DFT code, with a search for lower electronic states, 3 runs (156 to 165 atoms): 395 to 485 s each on 32 vCPUs (AMD EPYC, Intel Xeon).", "a search for a fragment's poses with the learned potential PET-MAD (109 atoms): 485 s on 16 vCPUs (AMD EPYC).", "a search for a fragment's poses among spectators with the learned potential PET-MAD (165 atoms): 1,425 s on 16 vCPUs (Intel Xeon).", "r²SCAN+rVV10 single point on a slab in our DFT code, with a search for lower electronic states, 2 runs (156 to 165 atoms): 420 to 1,026 s each on 16 vCPUs (AMD EPYC, Intel Xeon).", "optB88-vdW single point on a slab in our DFT code, with a search for lower electronic states, 2 runs (156 to 165 atoms): 112 to 179 s each on 16 vCPUs (AMD EPYC).", "RPBE single point on a slab in our DFT code, with a search for lower electronic states, 2 runs (156 to 165 atoms): 149 to 161 s each on 16 vCPUs (AMD EPYC).", "rev-vdW-DF2 single point on a slab in our DFT code, with a search for lower electronic states (156 atoms): 78 s on 16 vCPUs (AMD EPYC).", "rev-vdW-DF2 force constants of an adsorbate by finite differences in our DFT code, 2 runs (165 atoms): 1,815 to 1,830 s each on 16 vCPUs (AMD EPYC, Intel Xeon)."]}